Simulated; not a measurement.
{"formula": "TlNdS2", "space_group": "R-3m", "property": "self-trapping of a carrier as a small polaron", "of": {"carrier": "electron"}, "method": {"name": "r²SCAN+rVV10 supercell at one k-point, searched from several distortions in PBEsol, with the carrier's self-interaction avoided by taking its energy from an orbital of the distorted, neutral cell and its forces from a run with a twentieth of it", "program": "VASP 6.6.1, with our DFT code for the permittivities", "known_error": "In 34 cases in oxides and halides, of which only three were free holes, it agreed with measurement on whether a carrier traps itself."}, "notes": ["A starting distortion around a single atom was calculated for Nd, and for no other element. The 4f shell of Nd is frozen, so the electron can't go into it here. If it does in the real crystal, it is trapped more deeply.", "The values leave out spin–orbit coupling.", "The remaining notes are on the crystal's structure and ground state.", "Nd is calculated as trivalent, with its 4f electrons held in the core, so their moment and levels are left out. Its PAW file is pslibrary's, regenerated with an added f projector that was set by agreement with VASP.", "The gap in r²SCAN+rVV10 is typically 20 to 30% too narrow, by our tests.", "The ground state's values with spin–orbit coupling are our DFT code's without it, plus the changes that VASP finds in r²SCAN, since our DFT code can't add it with our PAW files that hold 4f electrons in the core."], "values": {"trapping_energy_eV": 0.0}, "structure": {"cell": {"a": 4.145, "c": 22.288}, "sites": [["Tl", "3a", 0, 0, 0], ["Nd", "3b", 0, 0, 0.5], ["S", "6c", 0, 0, 0.2358]], "relaxed_in": "r²SCAN+rVV10", "starting_structure": "a calculated one from the Materials Project"}, "ground_state": {"method": "r²SCAN+rVV10", "program": "our DFT code", "energy_above_hull_meV_per_atom": 0, "magnetic_order_without_4f_moments": "none"}, "notes_on_the_results": {"notes": ["The supercell has 48 atoms, and its images lie 11.4 Å apart. In that cell, at one mean-value k-point, away from Γ, VASP relaxed two starting distortions with PBEsol, in which none bound the electron, and then the likeliest of them with r²SCAN+rVV10. In r²SCAN+rVV10, at that k-point, the undistorted cell's lowest empty orbital is 80% on Nd and 15% on S, counting only what lies within spheres about the atoms, which would miss much of it if it is s-like.", "No self-trapped electron was found. From the likeliest starting structure it spread too far to count as localised in both functionals, even when the forces that it exerts on the atoms were artificially increased. So the trapping energy is given as 0. A large polaron, wider than the cell, isn't ruled out."]}, "run_times": {"this_property": ["Our DFT code, r²SCAN single point, 2 runs (4 atoms): 5 s (100 k-points) and 6 s (392 k-points) on 4 vCPUs (AMD EPYC).", "Our DFT code, r²SCAN single point with band energies, 2 runs (4 atoms, 100 k-points): 6 s (bands at 42 k-points) and 8 s (bands at 68 k-points) on 4 vCPUs (AMD EPYC).", "Our DFT code, r²SCAN DFPT Γ-point phonons, permittivity and Born charges with their ground state (4 atoms, 196 k-points, 256-point k-mesh for the field's response in a reduced basis, 1,920-point k-mesh for the sum of the electric susceptibility): 4.1 min on 4 vCPUs (AMD EPYC).", "pydefect, finite-size charge corrections: 3 s on 4 vCPUs (AMD EPYC)."]}}